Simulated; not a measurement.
{"formula": "Cu2GaBS4", "space_group": "I-4", "property": "point defect", "of": {"defect": "N on S's site"}, "method": {"name": "DD-RSH-CAM supercell at one k-point, with the atoms held where r²SCAN left them after a search in PBEsol, and corrected for its size", "program": "VASP 6.6.1, with our DFT code for the band gap and the permittivities, and pydefect 0.10.1 for the correction", "known_error": "Four deep acceptors' levels were 0.4 to 1.2 eV deeper than measured."}, "notes": ["Charges from +1 to −1 were calculated, in a supercell of 48 atoms whose images lie 9.5 Å apart. There, at one mean-value k-point, away from Γ, VASP relaxed ten defect structures with PBEsol, and then, with r²SCAN, the best at each charge that the defect held. A relaxation stops, often at its first step in the second functional, once it is predicted to gain under 4 meV more in the first or 8 meV in the second, and that gain is counted. One that runs out of steps may have up to 50 meV left. The size correction (after Kumagai and Oba) uses a static permittivity of 9.4 to 9.7 by axis.", "Only the nearest neighbours are listed, so longer bonds may be left out.", "The remaining notes are on the crystal's structure and ground state.", "r²SCAN puts Cu's and Ag's filled d levels too high, so such a compound's gap is typically 0.6 to 1.1 eV too narrow, and can close."], "caution": "Some of these results are doubtful; see the notes after them.", "values": {"host_band_gap_eV": 3.54, "stable_charges": [0, -1], "further_charges_may_be_stable": true, "transition_levels": [{"charges": "0/-1", "above_valence_band_eV": 1.14, "below_conduction_band_eV": 2.4}]}, "structure": {"cell": {"a": 5.138, "c": 9.851}, "sites": [["Cu", "2a", 0, 0, 0], ["Cu", "2c", 0, 0.5, 0.25], ["Ga", "2b", 0, 0, 0.5], ["B", "2d", 0, 0.5, 0.75], ["S", "8g", 0.2185, 0.2778, 0.8627]], "relaxed_in": "r²SCAN", "starting_structure": "a calculated one from the Open Quantum Materials Database"}, "ground_state": {"method": "r²SCAN", "program": "our DFT code", "energy_above_hull_meV_per_atom": 9, "magnetic_order": "none"}, "notes_on_the_results": {"notes": ["VASP then ran DD-RSH-CAM on three of the defect's structures and on the perfect cell, with the atoms held. Those are the states that were stable in r²SCAN or might become so, and the hybrid hasn't tested any other charge. The valence-band top is the perfect cell's highest level, moved by r²SCAN's step from its k-point to the true top, and the gap of 3.5 eV is DD-RSH-CAM's by our DFT code. DD-RSH-CAM's share of exact exchange falls from 100% at short range to 13% at long range, which is the inverse of the crystal's electronic permittivity, and is half way between at 0.4 Å. In our tests DD-RSH-CAM gives Cu₂O its measured gap, but makes those of CuCl, CuBr and CuI 0.5 to 0.8 eV too wide.", "As the Fermi level rises through the gap, the defect's charge goes from 0 to −1. (0/−1) lies 1.14 eV above the valence-band top and 2.40 eV below the conduction-band bottom. No positive state was found to be stable in the gap (but no starting structure put a second hole into the first one's distortion).", "Counting from the valence-band top, the study from r²SCAN's energies, in HSE06's gap of 3.1 eV, has (0/−1) at 0.50 eV. That puts (0/−1) 2.58 eV below HSE06's conduction-band bottom. That study's energy at a charge of 0 isn't plain r²SCAN's, whose self-interaction tends to spread a carrier. The trapped hole's energy is taken from its orbital, as calculated in the same structure without that carrier.", "At a charge of −1, it has 1 B at 1.46 Å, 1 Ga at 1.92 Å and 2 Cu at 2.00 Å, where S had 1 B at 1.95 Å, 2 Cu at 2.26 to 2.32 Å and 1 Ga at 2.29 Å. At a charge of 0, with one unpaired electron and 80% of the atoms' spin on one Cu, it has 1 B at 1.49 Å, 1 Ga at 1.94 Å and 2 Cu at 1.99 Å, where S had 1 B at 1.95 Å, 2 Cu at 2.26 to 2.32 Å and 1 Ga at 2.29 Å.", "At a charge of 0, DD-RSH-CAM leaves a force of 1.1 eV/Å, net of any in the perfect cell, on an atom, so that state might gain up to some tenths of an eV by relaxing. With self-interaction taken out, the study in r²SCAN traps a hole 0.50 eV from the valence-band top, at a charge of 0. Methods can differ by half an eV or more on such a carrier, even on one structure."]}, "run_times": {"this_property": ["Our DFT code, r²SCAN DFPT permittivity and Born charges with their ground state (8 atoms, 128 k-points, further k-points of its own for the field's response): 11 s on 16 vCPUs (AMD EPYC).", "Our DFT code, RPA@r²SCAN dielectric matrix at one q-point with its ground state (8 atoms, 9 k-points, 1,167 empty bands, 150 eV screening cutoff): 26 s on 16 vCPUs (AMD EPYC).", "Our DFT code, DD-RSH-CAM single point (8 atoms, 75 k-points): 32 s on 16 vCPUs (AMD EPYC).", "Our DFT code, DD-RSH-CAM's screened stand-in single point with band energies (8 atoms, 75 k-points, bands at 5 k-points): 57 s on 16 vCPUs (AMD EPYC).", "Our DFT code, r²SCAN single point (8 atoms, 75 k-points): 9 s on 4 vCPUs (AMD EPYC).", "Our DFT code, HSE06 single point with band energies (8 atoms, 75 k-points, bands at 5 k-points): 46 s on 16 vCPUs (AMD EPYC).", "Our DFT code, r²SCAN single point with band energies (8 atoms, 128 k-points, bands at 4 k-points): 9 s on 4 vCPUs (AMD EPYC).", "Our DFT code, r²SCAN DFPT Γ-point phonons, permittivity and Born charges with their ground state (8 atoms, 128 k-points, further k-points of its own for the field's response): 21 s on 16 vCPUs (AMD EPYC).", "pydefect, finite-size charge corrections, 15 runs: 1 to 4 s each on 4 vCPUs (AMD EPYC), summing to 37 s.", "Its runs, timed or not, include those on the perfect crystal, and the semilocal search for the defect's structures."]}}